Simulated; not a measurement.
{"film": "Ti5Si3", "face": "Ti₅Si₃(0001)", "precursor": "Ti(N(CH3)2)2Cl2", "co_reactants": ["SiCl4", "H2"], "about": "A calculated cycle of thermal atomic layer deposition (ALD), in growth on one face of the film itself, so it says nothing of nucleation on another material. Its values are calculated, and use a measurement only where they say so. The precursor and the process may never have been tried, and volatility wasn't calculated. * marks an adsorbed species, (g) a gas and (s) a solid. Formulas show which atoms are joined, and no multiple bonds.", "caveat": "In rev-vdW-DF2's tests of this slab with Cl, CO and an adatom, a finer k-mesh than the energies' moved an energy of adsorption by up to 0.005 eV (0.2%), and more held layers by 0.08 eV (3.8%), where the percentages are of those energies' mean size. The moments lie in the slab's held underside, and the calculated crystal has none. They vary by a few μB a cell with the method and the k-mesh, at little cost in energy. r²SCAN+rVV10 would make the clean slab a stronger magnet, and 10 meV an atom lower than without spin, but that state isn't used.", "series": ["Thermal ALD on Ti₅Si₃(0001) with SiCl4 and then H2, in which the metal's precursor changes", "Thermal ALD on Ti₅Si₃(0001) from Ti(N(CH3)2)2Cl2, in which the co-reactant changes", "Thermal ALD from Ti(N(CH3)2)2Cl2 and SiCl4 and then H2, in which the film or its face changes"], "conditions": "Ti(N(CH3)2)2Cl2 at 10 Pa for 2 s, then SiCl4 at 100 Pa for 10 s, then H2 at 100 Pa for 10 s, each followed by 5 s in vacuum.", "method": {"slab": "The slab was cut from the crystal at rev-vdW-DF2's lattice (a = 7.444, c = 5.105 Å), and is 7.7 Å thick, with its lowest 53% of atoms held and Si and Ti outermost. In rev-vdW-DF2 it had the lowest surface energy of 13 endings of 3 low-index faces that aren't polar, each in its smallest cell, at chemical potentials midway between those of the film's equilibria with its two neighbouring solids. It's a magnet in rev-vdW-DF2, with up to 0.3 μB on an atom, and the learned potentials that proposed its structures take no spin.", "dft": "Plane-wave PAW DFT in our DFT code. Each adsorbed fragment and each step was calculated alone on a slab about 11 to 14 Å wide. Learned potentials proposed poses and paths, and rev-vdW-DF2 gave the structures and the adsorbates' harmonic vibrations. r²SCAN+rVV10, optB88-vdW and RPBE are single points on those. optB88-vdW is close kin to rev-vdW-DF2, so their agreement shows little. RPBE has no dispersion, and can leave a molecule unbound on those structures, which acts as a false barrier to its landing, so its kinetics means little for bulky precursors. r²SCAN+rVV10 would make this slab a magnet, so for states with a moment it ran without spin, and rev-vdW-DF2's change with spin was added. ", "network": "The steps were listed by rule: the loss of each ligand, the scissions of small fragments, chosen transfers of H and of ligands, and the ways to volatile products. A step outside that list may be faster. A metal complex or silane that any of our cycles doses is taken only in the pose in which it lands, even where a step makes it on the face. Some have a form that is lower by 0.2 to about 2 eV, so such a step can be far too slow. A larger ligand breaks down only by the one or two routes that a rough search with the learned potential PET-MAD found easiest, and takes H in one order. That choice matters: for one Ru precursor, adding other cycles' carbon fragments cut the growth 7 to 600 times, and the precursor's own deposition thousands of times.", "rates": "Harmonic transition-state theory, on the adsorbates' own modes less a saddle's lowest, with those under 50 cm⁻¹ raised to that, and ideal gases with their full entropy. There's no tunnelling, and equivalent paths count once. Diffusion and a molecule's landing in its adsorbed state are assumed to have no barrier. An atom joins or leaves a solid, with no barrier, as a bare adatom. On a flat face a lone one usually lies well above the solid, so the last ligand may leave more easily at a real step or island. A metal atom can also do so with one of the face's O, as at a kink, and in a further run with one halogen. Either can give etching, which may or may not be real. Where DFT's layers of a compound film's own elements, or of Al or Zn, gather into islands, atoms also pass straight between those and the solids, which can speed etching as well as growth, though a step's values are a lone adatom's. Other atoms first have to leave theirs.", "simulation": "Our own mean-field rate equations, with 15 sites a nm² and nothing fitted to measurements, ran from the clean face for up to 100 cycles. Residues can go on building up for thousands, so even a growth that isn't marked as still changing may later fall, or stop. By-products never return, one with a metal, Si or B but no C or H leaves no faster than its vapour pressure in that functional allows (where it isn't also a reactant, and the calculated solids and 100 Pa of O2 can make it up; RPBE's is often many powers of ten above the others', and can give false etching), and the face keeps its structure. In a cycle, residues stay on top and block the face, and a solid that their chemical potentials favour is only noted. The precursor was also run by itself, on the steps that all its cycles on this face share, and once more with its metal's carbides, nitrides, oxides and phosphides free to grow and one atomic layer of the film within reach. Any carbon of its own can also become graphite, with no barrier, in a third such run, and in no other. In those three its own O, and its N except on a nitride, are crowded as its other fragments are. No other solid has a surface of its own, so the model can miss the growth of an oxide that ends a real window. The cycles ended sooner only where they repeated exactly, or were very slow to integrate. Any others are marked as still changing if their deposit varied by over 5% plus 0.005 atoms a nm² in the last 30, unless they swing. A swing's mean can depend on the time steps. The metal and each calculated compound of the film's two elements can grow, with no barrier to nucleation or to mixing, though a bare metal atom reaches a compound only through its pure solid, and one atomic layer of the earlier film can react in each cycle, or in the whole of a reactant's run by itself. Many windows rest on that depth. Si or B that nothing takes up stays adsorbed, so its dose limits itself by assumption. Bare foreign adatoms that are under 1e-20 a site name no solid, unless the face also holds islands of them, or bare carbon chains.", "crowding": "A fragment's binding weakens as in DFT's layers of it, or of one with the same two or more atoms other than H, and steeply beyond the densest, which a small cell can make too sharp for a large ligand. Any other, and NH3, is raised by the layer's spreading pressure times its van der Waals footprint, and if it's volatile by at most its binding. Any attraction in DFT's layers is left out, unless single atoms gather into islands. A gas with a calculated vapour pressure counts as volatile above 1e-4 Pa, a sharp switch that can itself start or stop the growth. Only this cycle's own layers lend their curves, so another cycle on this face may crowd the same fragment differently. A molecule that may lie on top of the layer takes almost no room, so one that evaporates slowly can pile up past a layer. A metal complex's saddle is raised as its reactants are, and any other by the mean of its two sides. There are no hydrogen bonds between unlike species, so NH3 and H2O are hindered too much. In 5678 of our rev-vdW-DF2 calculations of a fragment or a saddle in a layer of another, made after this rule was chosen, the mean rise was 0.52 eV, and 0.80 eV by this rule, whose mean error was 0.50 eV (77% of the rises' mean size). 40% of those layers were of O, CO, Cl or F, and 75% on pure metals. A full layer can jam, since a step's products need their whole size in it, which can give a false lack of growth. Growth can be very sensitive to those sizes: making one residue 7% smaller cut one cycle's a hundredfold, and giving fragments that differ only in H their own sizes, in place of one, moved some onsets by over 200 K, in several functionals alike. The model also assumes that H crowds only H, that bare metal atoms crowd only each other, that a co-reactant's own O, N, halogen, Si, B, Al or Zn species crowd only each other (but for O beside a halide or oxide precursor), and that all the rest crowd each other. In DFT's layers those groups do crowd each other. The assumption stands in for a real layer's defects and for reactions on top of it, so the groups' amounts can add up to more than a real face holds. One further run has a single group. Where a layer was calculated in two cells, and its lone fragment binds more strongly in the wider one than in the narrower, that gain is left out, as is any smaller repulsion."}, "checks_against_measurements": ["This model missed our pass mark against published processes (70% of each outcome right, and temperatures within 50 K, better than guessing their median and 75% in order). So did an earlier version, whose cases guided its changes. It ran at its own doses, on flat faces, and is fitted to no case, but wasn't built blind to any. Growth counted, self-limited or not, at any temperature that the paper tried, unless one foreign solid stayed favoured. The figures are rev-vdW-DF2's. Its new cases are too few for a pass. Of 6 processes that grew the metal, it grew it in 3, but all of those are just old cases with one more dose. In 6 that grew an oxide or a nitride, it grew no metal, but nothing else either. For 7 precursors, its temperatures of decomposition were a mean 219 K from the published ones (42% of the absolute temperature; +162 K with its sign), or 120 K (23%; +40 K) if their carbon can become graphite, against 85 K for guessing their median. Many of the published ones are only upper bounds, and one is disputed. On the old cases, which are no test of the changes, it grew the metal in 19 of the 24 that did (RPBE in 4, and rev-vdW-DF2 in 2 if every adsorbate crowds every other), and wrongly in 3 of the 11 that didn't. It was off by 78 K (16%; +58 K) in 18 lowest reported temperatures of growth, against 47 K for guessing, and by 267 K (50%; +255 K) in 8 of decomposition, or 126 K (24%; +37 K) with graphite, against 86 K. Temperatures outside 50 to 650 °C count as those ends, and without graphite 9 of the 15 precursors didn't decompose below 650 °C. Most of the processes that grew the metal burn the ligands of Ru, Rh or Ir, and none confirms the model's growth from a chloride, or of a silicide or an aluminide.", "The model also missed our pass mark on published processes for Co, Cu, Ni, Pt, W and four nitrides, with no silicide or aluminide among them. They were listed beforehand, but the model was then changed after runs on closely related cycles, and a few weren't calculated. In rev-vdW-DF2 it grew the metal in 13 of 15 that did (7 if every adsorbate crowds every other, and 4 in RPBE), though two of those were only a Cu precursor's own decomposition. The count stayed at 13 until more of nitrogen's steps were added, which made it 14, but that came after these results had been seen, so the gain is no test. It grew the metal in just 2 of 12 more that had been set aside as poorer tests. It grew a conducting nitride in 2 of 10 that did, and only from 450 °C. Of 28 that gave an oxide, another nitride or nothing, it wrongly grew the conductor in 11 (4 with that crowding), and nothing in 14. With O₂ or O₃ as the only co-reactant, all 12 processes of Co, Cu, Ni and W really gave oxides, but it gave the metal in 7. It was off by a mean 122 K (23% of the absolute temperature; +89 K with its sign) in 11 lowest reported temperatures of growth, most of all on the nitrides, against 79 K for guessing their median. In 11 temperatures of decomposition, many only bounds and none on Cu or Ni, it was off by 264 K (51%; +264 K), or 135 K (26%; +84 K) with graphite, against 66 K. Those figures count as 650 °C the 2 that didn't grow below that, and the 7 that didn't decompose (1 with graphite).", "Against the tabulated enthalpies of 26 whole reactions of 12 precursors (halides, carbonyls and RuO₄), for each molecule of precursor, the mean absolute error was 1.57 eV (47% of the mean size) in rev-vdW-DF2, 1.59 (47%) in r²SCAN+rVV10, 1.94 (57%) in optB88-vdW and 1.76 (52%) in RPBE. Every one was too far uphill in every method, so the methods' spread doesn't show this error. VASP repeated three of them in all but RPBE, and was a further 0.05 to 0.36 eV uphill (2% to 13% of the error). In rev-vdW-DF2, 93 differences between them of over 0.3 eV (5.1 on average) were 15% off, and 95% had the right sign. So rev-vdW-DF2 missed our pass mark (0.5 eV and 15%). For 3 that burn two precursors' ligands, the mean absolute error was 5.53 eV (8.9% of the mean size) in rev-vdW-DF2, 4.46 (7.1%) in r²SCAN+rVV10, 5.67 (9.1%) in optB88-vdW and 4.88 (7.8%) in RPBE. So rev-vdW-DF2 missed our pass mark (the same).", "Against 15 barriers of small molecules on Ru, Rh, Ir and NiAl, derived from measurements (three are those of functionals that match molecular beams, one of them RPBE), the mean absolute error was 0.41 eV (46% of the mean size) in rev-vdW-DF2, 0.50 (55%) in r²SCAN+rVV10, 0.35 (39%) in optB88-vdW and 0.16 (18%) in RPBE. On average rev-vdW-DF2 put the 7 from the gas 0.56 eV (77%) too low, the 5 splittings on the surface 0.29 eV (31%) too low and the 3 recombinations 0.28 eV (22%) too high. In rev-vdW-DF2, 29 differences between them of over 0.2 eV (0.87 on average) were 58% off, and 86% had the right sign. So rev-vdW-DF2 missed our pass mark (0.2 eV and 25%, with differences under 50% off and 85% right in sign). RPBE met it. Trends between faces are barely tested. No measured case had a halogen, a precursor or a large ligand, or was on Mo or a silicide.", "Against 9 binding energies of H, O and small molecules on Ru, Rh and Ir, derived from measurements, the mean absolute error was 0.33 eV (29% of the mean size) in rev-vdW-DF2, 0.49 (43%) in r²SCAN+rVV10, 0.33 (29%) in optB88-vdW and 0.29 (25%) in RPBE. In rev-vdW-DF2, all of them were too strong. RPBE's error is mostly that of NH₃ and two alkanes, which it binds too weakly or not at all. In rev-vdW-DF2, 7 differences between them of over 0.2 eV (0.61 on average) were 25% off, and 100% had the right sign. So rev-vdW-DF2 missed our pass mark (0.2 eV and 25%, with differences under 50% off and 85% right in sign). Trends between faces are barely tested. No measured case had a halogen, a precursor or a large ligand, or was on Mo or a compound."], "this_network": {"fragments": 78, "steps": {"with a saddle": 118, "with no saddle on their lowest proposed path": 7, "with an estimated top": 6, "dropped, since a fragment of theirs falls apart by itself": 1}, "layers": 18}, "how_steps_are_given": "Each functional's list is the reaction energy and the barrier (electronic, in eV), and log10 of the rate constant per second at 200, 300 and 400 °C. All are for the bare face, and count from reactants that lie apart, so crowding changes them. A rate is the constant times each reactant's coverage, and a landing's is for one site at its dose's pressure. The bonds and the prefactor are rev-vdW-DF2's, and the prefactor goes with the electronic barrier at 300 °C. The lists of fastest steps rank only scissions, chosen transfers and desorption, and not additions or most other reverse steps, which may be faster.", "cycle": {"simulation": "rev-vdW-DF2's at 400 °C", "outcome": "etching, with solid C favoured; a dose converts or removes nearly all of the main solid within reach, so the amounts may depend on that assumed depth; the precursor by itself deposits more if its residues can form Ti8C5", "route": "A closed route for one unit of film, which doesn't run at any useful rate. It's pieced together from the commonest steps in any of that simulation's cycles, with a preference for taking up a co-reactant and for ordinary by-products.", "net": {"reaction": "5 Ti(N(CH3)2)2Cl2(g) + 3 SiCl4(g) + 6 H2(g) → Ti5Si3(s) + 10 CH3NCH2(g) + 22 HCl(g)", "electronic energy, and free energy at 200, 300 and 400 °C with each gas at 1 bar, in eV": {"rev-vdW-DF2": [33.52, 19.5, 16.95, 14.39], "r²SCAN+rVV10": [36.12, 22.1, 19.55, 16.99], "optB88-vdW": [35.28, 21.27, 18.71, 16.15], "RPBE": [30.2, 16.18, 13.63, 11.07]}, "agreement": "The functionals agree on the sign at 300 °C, where they differ by up to 5.92 eV, or 34% of its mean size.", "by_other_methods": {"about": "Enthalpy at 298 K, partly from measurement. The gases and the solid's free atoms are in each method, in Gaussians, with rev-vdW-DF2's vibrations. The atoms condense by their elements' measured enthalpies of sublimation (CRC Handbook, 2000), and a compound forms from its elements in rev-vdW-DF2. It has no spin–orbit coupling, whose lowering of a heavy atom would put deposition further downhill. No rate or simulation uses it. Against the tabulated enthalpies of 12 reductions of gaseous halides and oxides by H₂, the mean absolute error was 0.46 eV (20% of the mean size) in ωB97M-V, 0.55 (23%) in ωB97M(2) and 0.35 (15%) in CCSD(T). So ωB97M-V missed our pass mark (0.5 eV and 15%). On the 26 reactions by which the slabs' methods were checked, the mean absolute error was 0.72 eV (21% of the mean size) in ωB97M-V, 0.85 (25%) in ωB97M(2) and 0.32 (9.4%) in CCSD(T). On the 3 that burn ligands, the mean absolute error was 1.68 eV (2.7% of the mean size) in ωB97M-V, 1.68 (2.7%) in ωB97M(2) and 0.32 (2.1%) in CCSD(T) (on the 1 that gave a value). No scored case had Rh or Ir.", "enthalpy_at_25_°C_eV": {"CCSD(T)": 30.52, "ωB97M-V": 27.94, "ωB97M(2)": 30.06}}}, "doses": [{"dose": "Ti(N(CH3)2)2Cl2", "sum": "5 Ti(N(CH3)2)2Cl2(g) + 5/7 SiCl2* → 5/21 Ti5Si3(s) + 80/21 TiCl3* + 10 CH3NCH2(g) + 10 H*", "steps": [{"step": "Ti(N(CH3)2)2Cl2(g) → Ti(N(CH3)2)2Cl2*", "times": "5", "rev-vdW-DF2": [-3.4, 0.0, 3.7, 3.7, 3.7], "r²SCAN+rVV10": [-3.68, 0.0, 3.7, 3.7, 3.7], "optB88-vdW": [-3.46, 0.0, 3.7, 3.7, 3.7], "RPBE": [-1.18, 0.0, 3.7, 3.7, 3.7]}, {"step": "Ti(N(CH3)2)2Cl2* → Ti(CH3NCH2)(N(CH3)2)Cl2* + H*", "times": "5", "rev-vdW-DF2": [-1.22, 0.47, 9.4, 10.0, 10.5], "r²SCAN+rVV10": [-1.22, 0.6, 8.1, 8.9, 9.6], "optB88-vdW": [-1.1, 0.59, 8.2, 9.0, 9.6], "RPBE": [-0.89, 0.71, 6.9, 8.0, 8.7], "bonds_at_the_saddle": "C–H 1.48 Å", "log10_prefactor": 14.2}, {"step": "Ti(CH3NCH2)(N(CH3)2)Cl2* → Ti(N(CH3)2)Cl2* + CH3NCH2*", "times": "5", "rev-vdW-DF2": [-1.07, 0.08, 12.0, 12.1, 12.2], "r²SCAN+rVV10": [-1.1, 0.09, 11.8, 11.9, 12.1], "optB88-vdW": [-0.98, 0.1, 11.8, 11.9, 12.0], "RPBE": [-0.96, 0.06, 12.1, 12.2, 12.3], "bonds_at_the_saddle": "Ti–N 2.65 Å", "log10_prefactor": 12.8}, {"step": "Ti(N(CH3)2)Cl2* → TiCl2* + N(CH3)2*", "times": "5", "rev-vdW-DF2": [-0.04, 0.58, 6.6, 7.6, 8.4], "r²SCAN+rVV10": [-0.03, 0.66, 5.8, 7.0, 7.8], "optB88-vdW": [0.09, 0.6, 6.4, 7.5, 8.2], "RPBE": [0.21, 0.56, 6.9, 7.9, 8.6], "bonds_at_the_saddle": "Ti–N 3.43 Å", "log10_prefactor": 12.8}, {"step": "N(CH3)2* → CH3NCH2* + H*", "times": "5", "rev-vdW-DF2": [-1.29, 0.78, 5.8, 7.1, 7.9], "r²SCAN+rVV10": [-1.33, 0.81, 5.5, 6.8, 7.7], "optB88-vdW": [-1.24, 0.8, 5.6, 6.8, 7.7], "RPBE": [-1.05, 0.86, 4.9, 6.3, 7.3], "bonds_at_the_saddle": "C–H 1.84 Å", "log10_prefactor": 13.9}, {"step": "CH3NCH2* → CH3NCH2(g)", "times": "10", "rev-vdW-DF2": [2.88, 2.88, -12.1, -6.9, -3.2], "r²SCAN+rVV10": [3.06, 3.06, -14.1, -8.5, -4.6], "optB88-vdW": [2.79, 2.79, -11.2, -6.1, -2.6], "RPBE": [1.59, 1.59, 1.5, 4.4, 6.4], "log10_prefactor": 18.4}, {"step": "TiCl2* → TiCl* + Cl*", "times": "25/21", "rev-vdW-DF2": [-0.51, 0.35, 9.0, 9.6, 10.1], "r²SCAN+rVV10": [-0.51, 0.39, 8.6, 9.3, 9.8], "optB88-vdW": [-0.47, 0.33, 9.1, 9.7, 10.2], "RPBE": [-0.37, 0.38, 8.7, 9.4, 9.8], "bonds_at_the_saddle": "Ti–Cl 2.83 Å", "log10_prefactor": 12.7}, {"step": "SiCl2* → SiCl* + Cl*", "times": "5/7", "rev-vdW-DF2": [-0.86, 0.64, 6.3, 7.5, 8.3], "r²SCAN+rVV10": [-0.87, 0.63, 6.3, 7.5, 8.3], "optB88-vdW": [-0.82, 0.59, 6.7, 7.8, 8.6], "RPBE": [-0.66, 0.44, 8.3, 9.1, 9.7], "bonds_at_the_saddle": "Si–Cl 3.13 Å", "log10_prefactor": 13.1}, {"step": "SiCl* → Cl* + Si*", "times": "5/7", "rev-vdW-DF2": [-1.47, 0.06, 11.9, 12.0, 12.0], "r²SCAN+rVV10": [-1.6, 0.08, 11.6, 11.8, 11.9], "optB88-vdW": [-1.46, 0.03, 12.1, 12.2, 12.2], "RPBE": [-1.27, 0.06, 11.9, 12.0, 12.0], "bonds_at_the_saddle": "Si–Cl 2.59 Å", "log10_prefactor": 12.5}, {"step": "TiCl* → Ti* + Cl*", "times": "25/21", "rev-vdW-DF2": [-0.4, 0.46, 7.8, 8.6, 9.2], "r²SCAN+rVV10": [-0.39, 0.51, 7.3, 8.2, 8.9], "optB88-vdW": [-0.36, 0.46, 7.8, 8.6, 9.2], "RPBE": [-0.2, 0.54, 7.0, 8.0, 8.7], "bonds_at_the_saddle": "Ti–Cl 2.94 Å", "log10_prefactor": 12.7}, {"step": "TiCl2* + Cl* → TiCl3*", "times": "80/21", "rev-vdW-DF2": [0.57, 0.94, 3.1, 4.8, 6.0], "r²SCAN+rVV10": [0.56, 0.98, 2.7, 4.5, 5.8], "optB88-vdW": [0.53, 0.9, 3.5, 5.2, 6.4], "RPBE": [0.45, 0.88, 3.7, 5.4, 6.5], "bonds_at_the_saddle": "Ti–Cl 2.91 Å", "log10_prefactor": 13.1}, {"step": "Ti* → Ti(s)", "times": "25/21", "reaction_energy_eV": {"rev-vdW-DF2": 0.0, "r²SCAN+rVV10": -0.03, "optB88-vdW": -0.03, "RPBE": 0.03}}, {"step": "5/4 Ti(s) + Si* → 1/4 Ti5Si4(s)", "times": "20/21", "reaction_energy_eV": {"rev-vdW-DF2": -1.54, "r²SCAN+rVV10": -1.71, "optB88-vdW": -1.47, "RPBE": -1.63}}, {"step": "Ti5Si4(s) → Ti5Si3(s) + Si*", "times": "5/21", "reaction_energy_eV": {"rev-vdW-DF2": 0.73, "r²SCAN+rVV10": 0.78, "optB88-vdW": 0.71, "RPBE": 0.79}}]}, {"dose": "SiCl4", "sum": "80/21 TiCl3* + 3 SiCl4(g) + 149/7 SiCl2* → 16/21 Ti5Si3(s) + 22 SiCl3*", "steps": [{"step": "SiCl4(g) → SiCl4*", "times": "3", "rev-vdW-DF2": [-2.35, 0.0, 4.8, 4.8, 4.7], "r²SCAN+rVV10": [-2.31, 0.0, 4.8, 4.8, 4.7], "optB88-vdW": [-2.35, 0.0, 4.8, 4.8, 4.7], "RPBE": [-0.93, 0.0, 4.8, 4.8, 4.7]}, {"step": "SiCl4* → SiCl3* + Cl*", "times": "3", "rev-vdW-DF2": [-2.46, 0.02, 12.2, 12.2, 12.3], "r²SCAN+rVV10": [-2.62, 0.03, 12.1, 12.1, 12.1], "optB88-vdW": [-2.39, 0.0, 12.3, 12.3, 12.3], "RPBE": [-2.21, 0.0, 12.3, 12.3, 12.3], "bonds_at_the_saddle": "Cl–Si 2.79 Å", "log10_prefactor": 12.4}, {"step": "TiCl3* → TiCl2* + Cl*", "times": "80/21", "rev-vdW-DF2": [-0.57, 0.37, 8.7, 9.4, 9.8], "r²SCAN+rVV10": [-0.56, 0.42, 8.2, 8.9, 9.5], "optB88-vdW": [-0.53, 0.37, 8.7, 9.4, 9.8], "RPBE": [-0.45, 0.43, 8.0, 8.8, 9.4], "bonds_at_the_saddle": "Ti–Cl 2.91 Å", "log10_prefactor": 12.6}, {"step": "TiCl2* → TiCl* + Cl*", "times": "80/21", "values": "as above"}, {"step": "SiCl2* → SiCl* + Cl*", "times": "16/7", "values": "as above"}, {"step": "SiCl* → Cl* + Si*", "times": "16/7", "values": "as above"}, {"step": "TiCl* → Ti* + Cl*", "times": "80/21", "values": "as above"}, {"step": "SiCl2* + Cl* → SiCl3*", "times": "19", "rev-vdW-DF2": [1.49, 2.11, -9.3, -5.4, -2.6], "r²SCAN+rVV10": [1.47, 2.27, -11.0, -6.7, -3.8], "optB88-vdW": [1.48, 2.07, -8.8, -5.0, -2.3], "RPBE": [1.27, 1.94, -7.4, -3.8, -1.3], "bonds_at_the_saddle": "Si–Cl 3.09 Å", "log10_prefactor": 13.2}, {"step": "Ti* → Ti(s)", "times": "80/21", "values": "as above"}, {"step": "5/4 Ti(s) + Si* → 1/4 Ti5Si4(s)", "times": "64/21", "values": "as above"}, {"step": "Ti5Si4(s) → Ti5Si3(s) + Si*", "times": "16/21", "values": "as above"}]}, {"dose": "H2", "sum": "22 SiCl3* + 6 H2(g) + 10 H* → 22 SiCl2* + 22 HCl(g)", "steps": [{"step": "SiCl3* → SiCl2* + Cl*", "times": "22", "rev-vdW-DF2": [-1.49, 0.63, 6.4, 7.5, 8.3], "r²SCAN+rVV10": [-1.47, 0.8, 4.5, 6.0, 7.0], "optB88-vdW": [-1.48, 0.59, 6.8, 7.8, 8.6], "RPBE": [-1.27, 0.67, 5.9, 7.2, 8.0], "bonds_at_the_saddle": "Si–Cl 3.09 Å", "log10_prefactor": 13.0}, {"step": "H2(g) → H2*", "times": "6", "rev-vdW-DF2": [-0.38, 0.0, 5.8, 5.7, 5.7], "r²SCAN+rVV10": [-0.42, 0.0, 5.8, 5.7, 5.7], "optB88-vdW": [-0.36, 0.0, 5.8, 5.7, 5.7], "RPBE": [-0.17, 0.0, 5.6, 5.5, 5.4]}, {"step": "H2* + Cl* → HCl* + H*", "times": "22", "note": "Its top isn't a converged saddle, but is held where a learned potential's was.", "rev-vdW-DF2": [1.39, 1.59, -3.3, -0.6, 1.4], "r²SCAN+rVV10": [1.4, 1.61, -3.5, -0.7, 1.2], "optB88-vdW": [1.4, 1.6, -3.5, -0.7, 1.3], "RPBE": [1.17, 1.42, -1.5, 1.0, 2.7], "log10_prefactor": 13.4}, {"step": "HCl* → HCl(g)", "times": "22", "rev-vdW-DF2": [0.48, 0.48, 9.7, 10.4, 10.9], "r²SCAN+rVV10": [0.53, 0.53, 9.2, 10.0, 10.6], "optB88-vdW": [0.49, 0.49, 9.6, 10.4, 10.9], "RPBE": [0.08, 0.08, 13.0, 13.1, 13.1], "log10_prefactor": 14.7}, {"step": "2 H* → H2*", "times": "16", "rev-vdW-DF2": [2.3, 2.41, -12.1, -7.6, -4.4], "r²SCAN+rVV10": [2.49, 2.59, -14.1, -9.2, -5.8], "optB88-vdW": [2.28, 2.4, -12.1, -7.5, -4.4], "RPBE": [2.16, 2.29, -10.9, -6.5, -3.5], "bonds_at_the_saddle": "H–H 0.84 Å", "log10_prefactor": 13.6}]}]}, "competing_reactions": {"fastest_steps_of_each_reactant_and_ligand": {"Ti(N(CH3)2)2Cl2*": [{"step": "Ti(N(CH3)2)2Cl2* → Ti(N(CH3)2)2Cl* + Cl*, with no saddle by assumption", "note": "Many starts of Ti(N(CH3)2)2Cl2* fell apart as they relaxed on the learned potential PET-MAD, so the simulation lets it split and rejoin with no saddle, beside any path that has one. DFT didn't test that.", "reaction_energy_eV": {"rev-vdW-DF2": -1.39, "r²SCAN+rVV10": -1.36, "optB88-vdW": -1.29, "RPBE": -1.27}}, {"step": "Ti(N(CH3)2)2Cl2* → Ti(CH3NCH2)(N(CH3)2)Cl2* + H*", "values": "as above"}, {"step": "Ti(N(CH3)2)2Cl2* → Ti(N(CH3)2)2Cl* + Cl*", "rev-vdW-DF2": [-1.39, 0.47, 8.1, 8.9, 9.4], "r²SCAN+rVV10": [-1.36, 0.58, 6.9, 7.8, 8.6], "optB88-vdW": [-1.29, 0.54, 7.3, 8.2, 8.9], "RPBE": [-1.27, 0.59, 6.8, 7.8, 8.5], "bonds_at_the_saddle": "Ti–Cl 3.01 Å", "log10_prefactor": 13.0}, {"step": "Ti(N(CH3)2)2Cl2* → Ti(N(CH3)2)2Cl2(g)", "rev-vdW-DF2": [3.4, 3.4, -14.3, -8.2, -3.9], "r²SCAN+rVV10": [3.68, 3.68, -17.3, -10.6, -6.0], "optB88-vdW": [3.46, 3.46, -14.9, -8.7, -4.4], "RPBE": [1.18, 1.18, 9.3, 11.3, 12.7], "log10_prefactor": 21.7}], "SiCl4*": [{"step": "SiCl4* → SiCl3* + Cl*", "values": "as above"}, {"step": "SiCl4* → SiCl4(g)", "rev-vdW-DF2": [2.35, 2.35, -8.3, -4.1, -1.2], "r²SCAN+rVV10": [2.31, 2.31, -7.9, -3.8, -0.9], "optB88-vdW": [2.35, 2.35, -8.2, -4.1, -1.1], "RPBE": [0.93, 0.93, 6.8, 8.4, 9.4], "log10_prefactor": 16.6}], "H2*": [{"step": "H2* → 2 H*", "rev-vdW-DF2": [-2.3, 0.1, 11.6, 11.7, 11.8], "r²SCAN+rVV10": [-2.49, 0.1, 11.6, 11.8, 11.9], "optB88-vdW": [-2.28, 0.12, 11.4, 11.6, 11.7], "RPBE": [-2.16, 0.12, 11.4, 11.6, 11.7], "bonds_at_the_saddle": "H–H 0.84 Å", "log10_prefactor": 12.7}, {"step": "H2* → H2(g)", "rev-vdW-DF2": [0.38, 0.38, 10.9, 11.4, 11.8], "r²SCAN+rVV10": [0.42, 0.42, 10.5, 11.1, 11.5], "optB88-vdW": [0.36, 0.36, 11.2, 11.7, 12.0], "RPBE": [0.17, 0.17, 13.0, 13.1, 13.1], "log10_prefactor": 14.8}, {"step": "H2* + Cl* → HCl* + H*", "values": "as above"}], "N(CH3)2*": [{"step": "N(CH3)2* → CH3NCH2* + H*", "values": "as above"}]}, "the_precursor_alone": {"about": "One dose and purge of the precursor on the clean face at 400 °C, in rev-vdW-DF2's simulation.", "gases_given_off_less_taken_up_per_nm2": {"CH3NCH2(g)": 12, "H2(g)": 6.6, "Ti(N(CH3)2)2Cl2(g)": -6.4, "TiCl4(g)": 1.6, "HCN(g)": 0.59, "TiCl3(g)": 0.082}, "left_on_each_nm2": {"Ti*": 2.6, "H*": 2.2, "TiCl3*": 2.0, "C*": 0.6, "TiCl2*": 0.091, "CH3NCH*": 0.081}, "doubt": "For its gases to leave at 400 °C, the model's crowding has to weaken their binding: HCN's by at least 1.7 eV. On a real face they may stay, or react in another way.", "one_of_its_routes": "Ti(N(CH3)2)2Cl2(g) → 2/3 TiCl3* + 1/3 Ti* + 2 CH3NCH2(g) + H2(g)", "steps": [{"step": "Ti(N(CH3)2)2Cl2(g) → Ti(N(CH3)2)2Cl2*", "values": "as above"}, {"step": "Ti(N(CH3)2)2Cl2* → Ti(CH3NCH2)(N(CH3)2)Cl2* + H*", "values": "as above"}, {"step": "Ti(CH3NCH2)(N(CH3)2)Cl2* → Ti(N(CH3)2)Cl2* + CH3NCH2*", "values": "as above"}, {"step": "Ti(N(CH3)2)Cl2* → Ti(N(CH3)2)Cl* + Cl*", "times": "1/3", "rev-vdW-DF2": [-0.49, 0.41, 8.2, 8.9, 9.5], "r²SCAN+rVV10": [-0.48, 0.45, 7.8, 8.6, 9.2], "optB88-vdW": [-0.41, 0.44, 7.9, 8.7, 9.3], "RPBE": [-0.33, 0.53, 7.0, 7.9, 8.6], "bonds_at_the_saddle": "Ti–Cl 2.96 Å", "log10_prefactor": 12.6}, {"step": "Ti(N(CH3)2)Cl2* → TiCl2* + N(CH3)2*", "times": "2/3", "values": "as above"}, {"step": "Ti(N(CH3)2)Cl* → Ti(N(CH3)2)* + Cl*", "times": "1/3", "rev-vdW-DF2": [-0.39, 0.41, 8.3, 9.0, 9.5], "r²SCAN+rVV10": [-0.36, 0.45, 7.8, 8.7, 9.3], "optB88-vdW": [-0.31, 0.41, 8.3, 9.1, 9.6], "RPBE": [-0.14, 0.46, 7.7, 8.5, 9.1], "bonds_at_the_saddle": "Ti–Cl 2.90 Å", "log10_prefactor": 12.6}, {"step": "TiCl2* + Cl* → TiCl3*", "times": "2/3", "values": "as above"}, {"step": "Ti(N(CH3)2)* → Ti(CH3NCH2)* + H*", "rev-vdW-DF2": [-1.59, 0.01, 13.0, 13.1, 13.1], "r²SCAN+rVV10": [-1.66, 0.02, 13.0, 13.1, 13.1], "optB88-vdW": [-1.55, 0.04, 13.0, 13.1, 13.1], "RPBE": [-1.38, 0.1, 12.7, 12.7, 12.8], "bonds_at_the_saddle": "C–H 1.39 Å", "log10_prefactor": 13.2}, {"step": "Ti(CH3NCH2)* → Ti* + CH3NCH2*", "rev-vdW-DF2": [0.24, 0.64, 6.2, 7.4, 8.2], "r²SCAN+rVV10": [0.26, 0.71, 5.5, 6.7, 7.7], "optB88-vdW": [0.29, 0.66, 5.9, 7.1, 8.0], "RPBE": [0.44, 0.72, 5.3, 6.6, 7.6], "bonds_at_the_saddle": "Ti–N 3.95 Å", "log10_prefactor": 13.0}, {"step": "Ti* + N(CH3)2* → Ti(N(CH3)2)*", "times": "2/3", "rev-vdW-DF2": [0.06, 0.7, 5.7, 7.1, 8.0], "r²SCAN+rVV10": [0.08, 0.79, 4.8, 6.3, 7.4], "optB88-vdW": [0.02, 0.62, 6.6, 7.8, 8.6], "RPBE": [-0.11, 0.44, 8.5, 9.4, 10.0], "bonds_at_the_saddle": "Ti–N 3.44 Å", "log10_prefactor": 13.3}, {"step": "CH3NCH2* → CH3NCH2(g)", "times": "2", "values": "as above"}, {"step": "2 H* → H2*", "values": "as above"}, {"step": "H2* → H2(g)", "values": "as above"}]}, "by_thermodynamics": {"about": "Each reactant's most favourable overall reaction by itself or with the film, whatever its rate, among the calculated solids and this network's gases, by rev-vdW-DF2's free energy at 300 °C.", "Ti(N(CH3)2)2Cl2": {"reaction": "48/5 Ti5Si3(s) + Ti(N(CH3)2)2Cl2(g) → 36/5 Ti5Si4(s) + TiCl2(s) + 6 TiH2(s) + 4 TiC(s) + 2 TiN(s)", "electronic energy, and free energy at 200, 300 and 400 °C with each gas at 1 bar, in eV": {"rev-vdW-DF2": [-14.68, -13.36, -12.89, -12.42], "r²SCAN+rVV10": [-15.17, -13.86, -13.39, -12.91], "optB88-vdW": [-15.42, -14.11, -13.64, -13.16], "RPBE": [-8.18, -6.87, -6.4, -5.92]}, "agreement": "The functionals agree on the sign at 300 °C, where they differ by up to 7.24 eV, or 63% of its mean size."}, "SiCl4": {"reaction": "13/5 Ti5Si3(s) + SiCl4(g) → 11/5 Ti5Si4(s) + 2 TiCl2(s)", "electronic energy, and free energy at 200, 300 and 400 °C with each gas at 1 bar, in eV": {"rev-vdW-DF2": [-3.68, -2.5, -2.27, -2.05], "r²SCAN+rVV10": [-3.76, -2.58, -2.35, -2.12], "optB88-vdW": [-3.99, -2.81, -2.58, -2.36], "RPBE": [-1.51, -0.33, -0.11, 0.12]}, "agreement": "The functionals agree on the sign at 300 °C, where they differ by up to 2.47 eV, or 135% of its mean size."}, "H2": "none"}, "decomposition_in_the_gas": {"method": "Single points in Gaussian bases in our DFT code, on PBE0-D3(BJ) structures, for the single steps that a search with the learned potential OrbMol-v2 found likeliest. Saddles have transition-state theory's rates, and bonds that break without one a ceiling, from rejoining at every collision. The rates are for 10 Pa of the vapour in 100 Pa of N2, and are forward ones alone, so less is lost where the products rejoin. Surfaces, chains and routes of several steps aren't counted, and can be far faster. Against 5 measured rates of silanes' and aluminium alkyls' eliminations at high pressure, the rates were off by a mean factor of 18.1 in ωB97M-V, 19.8 in PBE0-D3(BJ) and 86.0 in r²SCAN-D4. As free-energy barriers, in ωB97M-V, 8 differences between them of over 0.2 eV (0.68 on average) were 29% off, and 100% had the right sign. So ωB97M-V missed our pass mark (tenfold, with differences under 50% off and 85% right in sign). No transition metal's rate was checked, nor the slowing at low pressure. These rates aren't in the simulation.", "Ti(N(CH3)2)2Cl2": {"fastest_at_400_°C": "Ti(N(CH3)2)2Cl2 → Ti(CH3NCH2)Cl2 + HN(CH3)2", "log10 of the calculated channels' forward rate per second at 200, 300 and 400 °C": {"ωB97M-V": [-5.5, -2.4, -0.1], "PBE0-D3(BJ)": [-4.7, -1.2, 0.9], "r²SCAN-D4": [-6.1, -1.7, 0.5], "ωB97M(2)": [-5.4, -2.3, -0.1], "CCSD(T)": [-5.7, -2.2, 0.0]}}, "SiCl4": {"fastest_at_400_°C": "SiCl4 → SiCl3 + Cl", "log10 of a ceiling on the calculated channels' forward rate per second at 200, 300 and 400 °C": {"ωB97M-V": [-33.7, -25.2, -19.3], "PBE0-D3(BJ)": [-31.8, -23.6, -18.0], "r²SCAN-D4": [-31.6, -23.5, -17.9], "ωB97M(2)": [-33.3, -24.9, -19.1], "CCSD(T)": [-32.7, -24.4, -18.6]}}, "H2": {"fastest_at_400_°C": "H2 → 2 H", "log10 of a ceiling on the calculated channels' forward rate per second at 200, 300 and 400 °C": {"ωB97M-V": [-39.8, -31.6, -25.8], "PBE0-D3(BJ)": [-38.0, -30.1, -24.5], "r²SCAN-D4": [-39.4, -31.3, -25.6], "ωB97M(2)": [-39.8, -31.6, -25.8], "CCSD(T)": [-40.2, -31.9, -26.1]}}}}, "simulated_growth": {"about": "Simulated every 25 °C. Growth is the metal's atoms a nm² in the last cycle, and counts from 0.15. It's unlimited, as in chemical vapour deposition, if it's over 30 or if a dose of the precursor by itself still deposits over a quarter as much after 200 to 1,900 s of it, on the shared steps, which lack any traps or routes that this cycle's add. That deposit may then still be changing, by tenfold or more. What one reactant deposits otherwise is named at about that share, and etching is a net loss of the metal. Such rates assume an endless supply of gas. Self-limited growth needn't be saturated, since the cycle may clear the residues that stop a reactant by itself. A window is where growth is self-limited, the metal's share of the deposit is within 9 at.% of the film's, the precursor doesn't go on depositing with its residues, and no foreign solid is named. One is named only if it's favoured at the end of every dose (in unlimited growth, of the precursor's), among the elements and the incomplete set of compounds, nearly all binary, that were calculated. The face also has to hold over one atom a nm² of each of its foreign elements, even if only in whole ligands, so a solid may be favoured within a window too. Of several, the one that gains most for each of its atoms is named, though another may be more stable. Wherever growth passed those tests as self-limited, up to five cycles were also run with the precursor's dose 100 times as long, and likewise with that of any co-reactant with Al or Zn. The precursor's part of a deposit is its metal, and that co-reactant's is all the rest. Unless that part was then under 4.5 atoms a nm², or under 7.5 times the usual growth, whole runs followed with the dose 10 and 100 times as long, and one that swings gives its mean. A rise from one length to the next is steep if each usual dose's length adds over 0.15 atoms a nm², and over a quarter of the usual growth. Growth doesn't count as self-limited where that part passes 45 atoms a nm² (80 for the precursor on a metal, with a co-reactant of Si or B, or with one of Al or Zn where the precursor alone deposits under 0.15) with or after a steep rise, even if it then levels off. Where the hundredfold dose gave under 45, but over 13.5 and over 22.5 times the usual growth, a dose 1,000 times as long was run too, which counts only if its own rise is steep. All those runs start from the clean face, which a longer dose can poison sooner, so a rise can be missed. The amounts are given up to 400 °C, and not for the further runs. All four functionals put every checked deposition from a halide, a carbonyl or RuO4 too far uphill, by about half of its enthalpy's mean size, so a lack of growth, or etching, may be false even where they agree.", "doubt": "Any metal from the precursor by itself grows at this compound face's rates, though it would soon cover the face, so such growth may be false. The precursor's carbon has no sink in the model's main runs, so any that stays shuts the face, and limits the growth by assumption. A lack of deposition by the precursor alone, or a window's upper end, is therefore no sign that it's stable. In the other limit, if its carbon can also become graphite with no barrier, which may be too easy, the precursor alone first goes on depositing at 300 °C in rev-vdW-DF2. Only bare C atoms and chains become graphite, so any other fragments can jam the face, and delay that by over 100 K. In rev-vdW-DF2 at 375 to 400 °C a dose converts or removes nearly all of the main solid in the one layer within reach, so with a deeper reach it might go on.", "rev-vdW-DF2": {"°C": [100, 150, 200, 250, 300, 350, 400], "Ti in a cycle": [0, 0, -0.081, -0.23, -0.21, -1.7, -9.4], "Si in a cycle": [0, -0.0066, -0.048, -0.14, -0.13, -1.0, -5.6], "Ti from the precursor alone, with no sink for its carbon": [0, 0, 0, 0.063, 0.15, 0], "the same if its residues can form solids": [0, 0, 0, 0.063, 0.56, 1.9], "Ti from the precursor alone, if its residues can form solids, and its carbon graphite, with no barrier": [0, 0, 0, 0.063, 0.56, 1.9], "still_changing_in_the_last_cycle": "125 to 150, 300 and 350 °C", "C left in broken ligands by its first dose": [5.0, 5.0, 4.9, 2.6, 1.5, 0.84, 0.78], "at_200_°C_where_the_cycles_give_no_growth": {"left_on_each_nm2": {"CH3NCH*": 4.1, "H*": 3.4, "SiCl3*": 2.2, "SiCl2*": 1.2}}}, "r²SCAN+rVV10": {"°C": [100, 150, 200, 250, 300, 350, 400], "Ti in a cycle": [0, -0.013, -0.011, -0.24, -0.089, -0.13], "Si in a cycle": [0, 0.0067, -0.0069, -0.097, -0.15, -0.053, -0.08], "Ti from the precursor alone, with no sink for its carbon": [0, 0, 0, 0, 0.059, 0], "the same if its residues can form solids": [0, 0, 0, 0, 0.059], "Ti from the precursor alone, if its residues can form solids, and its carbon graphite, with no barrier": [0, 0, 0, 0, 0.059], "still_changing_in_the_last_cycle": "150, 200 and 325 °C", "C left in broken ligands by its first dose": [3.9, 4.5, 1.6], "at_400_°C_where_the_cycles_give_no_growth": {"left_on_each_nm2": {"C*": 2.2, "H*": 2.1, "SiCl3*": 1.8, "SiCl2*": 1.6}}}, "optB88-vdW": {"°C": [100, 150, 200, 250, 300, 350, 400], "Ti in a cycle": [0, -0.0051, -0.097, -0.22, -0.54, -4.5, -9.4], "Si in a cycle": [0, -0.006, -0.058, -0.13, -0.32, -2.7, -5.6], "Ti from the precursor alone, with no sink for its carbon": [0, 0, 0, 0.038, 0.12, 0, 0], "the same if its residues can form solids": [0, 0, 0, 0.038, 0.12, 0.37, 1.7], "Ti from the precursor alone, if its residues can form solids, and its carbon graphite, with no barrier": [0, 0, 0, 0.038, 0.12, 0.37, 1.7], "C left in broken ligands by its first dose": [4.9, 4.7, 5.2, 2.8, 1.8, 1.2, 0.97], "at_225_°C_where_the_cycles_give_no_growth": {"left_on_each_nm2": {"CH3NCH*": 4.1, "H*": 3.3, "SiCl2N(CH3)2*": 1.4, "SiCl2*": 1.1}}}, "RPBE": {"°C": [100, 150, 200, 250, 300, 350, 400], "Ti in a cycle": [0, -0.005, -0.037, -0.28, -2.8, -9.4, -9.4], "Si in a cycle": [0, 0, -0.022, -0.17, -1.7, -5.6, -5.6], "Ti from the precursor alone, with no sink for its carbon": [0, 0, 0, 0, 0, 0.024, 0.022], "the same if its residues can form solids": [0, 0, 0, 0.018, 0.02, 0.084, 0.22], "Ti from the precursor alone, if its residues can form solids, and its carbon graphite, with no barrier": [0, 0, 0, 0.018, 0.02, 0.084, 0.22], "C left in broken ligands by its first dose": [2.1, 1.6, 1.9, 1.9, 1.5, 1.0, 0.98], "at_225_°C_where_the_cycles_give_no_growth": {"left_on_each_nm2": {"Si*": 6.0, "SiCl2*": 2.3, "H*": 2.2, "Cl*": 2.1}}}, "rev-vdW-DF2, if every adsorbate crowds every other": {"50 to 200 °C": "no growth of Ti5Si3", "225 to 250 °C": "self-limited growth, off the film's composition", "275 °C": "no growth of Ti5Si3", "300 to 325 °C": "etching", "350 to 425 °C": "etching; a dose converts or removes nearly all of the main solid within reach, so the amounts may depend on that assumed depth", "450 to 475 °C": "etching; a dose converts or removes nearly all of the main solid within reach, so the amounts may depend on that assumed depth; the precursor by itself deposits more if its residues can form Ti8C5", "500 to 600 °C": "etching, with solid TiC favoured; the precursor by itself deposits more if its residues can form Ti8C5", "625 to 650 °C": "etching, with solid TiC favoured; the precursor by itself deposits more if its residues can form Ti2C"}, "rev-vdW-DF2, if a metal atom can join or leave the film with one halogen, as at a kink": {"50 to 75 °C": "no growth of Ti5Si3", "100 °C": "no growth of Ti5Si3, with solid TiCl3 favoured", "125 to 225 °C": "no growth of Ti5Si3", "250 to 300 °C": "etching", "325 °C": "etching, with solid TiC favoured", "350 °C": "etching, with solid TiC favoured; the precursor by itself deposits more if its residues can form Ti8C5", "375 °C": "etching, with solid TiC favoured; a dose converts or removes nearly all of the main solid within reach, so the amounts may depend on that assumed depth; the precursor by itself deposits more if its residues can form Ti8C5", "400 to 475 °C": "etching, with solid C favoured; a dose converts or removes nearly all of the main solid within reach, so the amounts may depend on that assumed depth; the precursor by itself deposits more if its residues can form Ti8C5", "500 °C": "etching, with solid C favoured; a dose converts or removes nearly all of the main solid within reach, so the amounts may depend on that assumed depth; the precursor by itself deposits more if its residues can form TiC", "525 to 650 °C": "etching, with solid C favoured; a dose converts or removes nearly all of the main solid within reach, so the amounts may depend on that assumed depth"}}, "one_simulated_cycle": {"about": "Cycle 100 of rev-vdW-DF2's simulation at 400 °C, on each nm². Only the largest amounts are given.", "doses": [{"dose": "Ti(N(CH3)2)2Cl2", "gases_given_off_less_taken_up": {"TiCl4(g)": 0.88, "H2(g)": 0.0054}, "left_after_its_purge": {"SiCl2*": 2.2, "C*": 2.2, "H*": 2.1, "SiCl3*": 0.1, "N*": 0.052}, "change_in_solids": {"Ti5Si3(s)": -1.9, "Ti5Si4(s)": 1.6, "TiSi(s)": 0.22}}, {"dose": "SiCl4", "gases_given_off_less_taken_up": {"SiCl2(g)": 30, "SiCl4(g)": -24, "TiCl4(g)": 8.5, "SiHCl3(g)": 0.05}, "left_after_its_purge": {"SiCl2*": 2.4, "C*": 2.2, "H*": 2.1, "SiCl3*": 1.2, "N*": 0.052}, "change_in_solids": {"Ti5Si4(s)": -1.6, "TiSi(s)": -0.22, "Ti5Si3(s)": -0.022}}, {"dose": "H2", "gases_given_off_less_taken_up": {"H2(g)": -0.028}, "left_after_its_purge": {"SiCl2*": 2.4, "C*": 2.2, "H*": 2.1, "SiCl3*": 1.2, "N*": 0.052}, "change_in_solids": {}}]}, "simulated_window_up_to_400_°C": {"rev-vdW-DF2": "none", "r²SCAN+rVV10": "none", "optB88-vdW": "none", "RPBE": "none", "agreement": "No functional has one.", "rev-vdW-DF2, if every adsorbate crowds every other": "none", "rev-vdW-DF2, if a metal atom can join or leave the film with one halogen, as at a kink": "none"}}